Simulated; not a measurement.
{"title": "The binding of Ti–Ti pairs in fcc-Co", "host": {"structure": "face-centred cubic", "space_group": "Fm-3m (225)", "sites_in_the_supercell": 108, "its_shortest_side_Å": 10.5}, "method": "Plane-wave PAW DFT in VASP 6.6.1, at 0 K and with no zero-point energy, in one periodic supercell of the ideal crystal. The learned potential PET-MAD proposed starts, and r²SCAN relaxed them. PBEsol and RPBE are single points on those structures, scaled to each one's own volume, and might themselves prefer others. All three share r²SCAN's corrections for a denser k-mesh and for elastic images. Relaxations were at a fixed lattice, at 420 eV on a 2×2×2 shifted mesh. The pairs' began shaken, and any symmetry that they nearly ended with was then made exact. The guests' values are from final single points at 500 eV, on a 4×4×4 shifted mesh, with Gaussian smearing of 0.2 eV extrapolated to none. The denser mesh is 6×6×6 shifted, with r²SCAN's density held, so VASP warns of its stress and forces, which aren't used. The potential relaxed 16 placings of the pair, and r²SCAN 4 of those: the nearest few, and the potential's lowest. So a lower form, or a bound one further apart, can have been missed. The host is ferromagnetic, and a negative moment is opposed to it. Alone, Ti started with a moment each way. In a pair, each moment started the way that was lower alone.", "definitions": "A binding energy is the total energy of the two lone guests' cells, less that of the pair's cell and the perfect one, so it's positive where they attract. It's corrected for each cell's elastic energy with its periodic images, by point dipoles in an anisotropic continuum, from r²SCAN's stresses and stiffness in all three methods. Each guest is on the site that r²SCAN found lowest for it alone, of those listed as tried, and may shift in a pair. Only the lowest place of each sort is given, and another, such as a second kind of void, can lie within 0.03 eV. The host lacks only the atoms that the guests replace. No further vacancy, antisite or third guest takes part, and nothing precipitates, though any of those may lie far lower. Spins are collinear, with no spin–orbit coupling. A relaxation volume is that by which the free crystal would swell, and a moment is that in the atom's own sphere. A guest's neighbours are the host's atoms up to 0.35 Å beyond its nearest. A lone guest's offset of under 0.1 Å from its site may only be left from a shaken start.", "lab_check": "Pairs of two substitutional guests narrowly missed one of our marks against measurements. For five first-neighbour pairs of In in Cu and Ag, measured by perturbed angular correlation (tabulated by Baumvol et al., Phys. Rev. B 22, 5115), r²SCAN's mean error is 0.032 eV, or 29% of their mean binding, where the mark was 30%. But its mean error in their differences is 78% of the mean difference, where the mark was 70%. The sign is right in those five, and in five of six others of In in Ag (measured by Sternik and Królas). The sixth, In–Mn, attracts in the lab, while r²SCAN finds next to no binding. No other host, and no non-metal guest, was checked.", "known_errors": "The cell's size is probably the largest error. Going from 108 to 256 atoms moved r²SCAN's binding energy of the closest pair by 0.004 eV (2%) for Al–Al in Cu and 0.005 (10%) for Cu–Cu in Al, but by 0.08 (48%) for Ti–O in Al, whose greatest fell by 0.06 (60%). So one of under about 0.1 eV may be the cell's, even where the methods agree. Relaxing at the coarser settings can leave 0.02 eV, which is 20% of a weak binding of 0.1 eV. In five cases, denser meshes moved r²SCAN's by up to 0.024 eV (at most 14% of a case's largest), and the other two methods', with the shared correction, by up to 0.04 (at most 42%). In two, a higher cutoff with harder datasets moved them by up to 0.008 eV (5%). Those tests moved a lone guest's relaxation volume by up to 1.3 Å³ (20%). A harder search with the same potential, from another seed, found no lower pair in 6 of 6 cases. All these tests were in Al or Cu, but for one of the self-consistent mesh in Mo. Halving the smearing moves a binding energy by 0.005 eV on average (5% of a weak one), and by up to 0.025. No second code has repeated these values.", "host's_volume_per_atom_Å³": {"r²SCAN": 10.84, "PBEsol": 10.37, "RPBE": 11.2}, "lone_guests_in_r²SCAN": {"Ti": {"site": "in place of Co", "neighbours_Å": "12 Co at 2.54", "off_its_site_Å": 0.0, "Bader_charge": 1.32, "moment_μB": -0.73, "relaxation_volume_Å³": 4.5, "principal_elastic_dipoles_eV": [5.8, 5.8, 5.8]}}, "pairs": [{"distance_Å": 2.7, "binding_energy_eV": {"r²SCAN": -0.273, "PBEsol": -0.304, "RPBE": -0.245}, "of_which_the_corrections_eV": {"for_images": 0.011, "to_the_densest_mesh": -0.014}, "r²SCAN": {"their_sites'_distance_Å": 2.48, "shared_neighbours": 4, "change_in_relaxation_volume_Å³": 0.2, "host's_largest_move_Å": 0.08, "first Ti": {"neighbours_Å": "1 Co at 2.45, 4 Co at 2.51, 2 Co at 2.53, 4 Co at 2.60", "off_its_site_Å": 0.11, "Bader_charge": 1.27, "moment_μB": -0.7}, "second Ti": {"neighbours_Å": "1 Co at 2.45, 4 Co at 2.51, 2 Co at 2.53, 4 Co at 2.60", "off_its_site_Å": 0.11, "Bader_charge": 1.27, "moment_μB": -0.7}}}, {"distance_Å": 3.44, "binding_energy_eV": {"r²SCAN": 0.101, "PBEsol": 0.052, "RPBE": 0.064}, "of_which_the_corrections_eV": {"for_images": 0.007, "to_the_densest_mesh": -0.009}, "r²SCAN": {"their_sites'_distance_Å": 3.51, "shared_neighbours": 4, "change_in_relaxation_volume_Å³": -0.4, "host's_largest_move_Å": 0.09, "first Ti": {"neighbours_Å": "4 Co at 2.52, 4 Co at 2.55, 4 Co at 2.56", "off_its_site_Å": 0.04, "Bader_charge": 1.32, "moment_μB": -0.7}, "second Ti": {"neighbours_Å": "4 Co at 2.52, 4 Co at 2.55, 4 Co at 2.56", "off_its_site_Å": 0.04, "Bader_charge": 1.32, "moment_μB": -0.7}}}, {"distance_Å": 4.29, "binding_energy_eV": {"r²SCAN": -0.022, "PBEsol": -0.03, "RPBE": -0.022}, "of_which_the_corrections_eV": {"for_images": 0.01, "to_the_densest_mesh": -0.013}, "r²SCAN": {"their_sites'_distance_Å": 4.3, "shared_neighbours": 2, "change_in_relaxation_volume_Å³": 0.1, "host's_largest_move_Å": 0.07, "first Ti": {"neighbours_Å": "2 Co at 2.52, 2 Co at 2.53, 3 Co at 2.54, 5 Co at 2.55", "off_its_site_Å": 0.01, "Bader_charge": 1.32, "moment_μB": -0.72}, "second Ti": {"neighbours_Å": "2 Co at 2.52, 2 Co at 2.53, 3 Co at 2.54, 5 Co at 2.55", "off_its_site_Å": 0.01, "Bader_charge": 1.32, "moment_μB": -0.72}}}, {"distance_Å": 4.98, "binding_energy_eV": {"r²SCAN": 0.041, "PBEsol": 0.006, "RPBE": 0.027}, "of_which_the_corrections_eV": {"for_images": 0.01, "to_the_densest_mesh": -0.009}, "r²SCAN": {"their_sites'_distance_Å": 4.97, "shared_neighbours": 1, "change_in_relaxation_volume_Å³": -0.2, "host's_largest_move_Å": 0.06, "first Ti": {"neighbours_Å": "1 Co at 2.49, 1 Co at 2.53, 10 Co at 2.54", "off_its_site_Å": 0.01, "Bader_charge": 1.32, "moment_μB": -0.73}, "second Ti": {"neighbours_Å": "1 Co at 2.49, 1 Co at 2.53, 10 Co at 2.54", "off_its_site_Å": 0.01, "Bader_charge": 1.32, "moment_μB": -0.73}}}], "greatest_binding_energy_of_these_eV": {"r²SCAN": 0.101, "PBEsol": 0.052, "RPBE": 0.064}, "the_methods'_agreement": {"the_closest_form": "repels in r²SCAN, PBEsol and RPBE", "each_method's_lowest_form": "attracts in r²SCAN, PBEsol and RPBE", "methods_that_prefer_another_form_than_r²SCAN's_by_over_0.02_eV": "none"}, "pairing_constant": {"about": "The number of pairs over the product of the lone guests' numbers, all three counted per host atom, in a dilute solution at equilibrium. It's summed over the listed forms that bind, each by its number of orientations, and has no vibrational or magnetic entropy, so it's good only to an order of magnitude at best. It's less sure where a lone guest rattles on its site, as F does in Cu, whose 24 orientations could as well count as one. The guests may not move fast enough to reach it.", "log10_at_100_°C": {"r²SCAN": 2.0, "PBEsol": 1.3, "RPBE": 1.6}, "log10_at_400_°C": {"r²SCAN": 1.5, "PBEsol": 1.1, "RPBE": 1.3}}, "atoms_near_r²SCAN's_lowest_pair_Å": "Ti 0.00 0.00 0.00; Ti 0.00 -3.44 0.00; Co -1.84 -1.72 0.00; Co 0.00 -1.72 1.84; Co 1.84 -1.72 0.00; Co 0.00 -1.72 -1.84; Co -1.80 0.03 1.80; Co 1.80 0.03 1.80; Co -1.80 -3.47 1.80; Co -1.80 0.03 -1.80; Co 1.80 -3.47 1.80; Co 1.80 0.03 -1.80; Co -1.80 -3.47 -1.80; Co 1.80 -3.47 -1.80; Co -1.79 1.83 0.00; Co 0.00 1.83 1.79; Co -1.79 -5.26 0.00; Co 0.00 -5.26 1.79; Co 1.79 1.83 0.00; Co 0.00 1.83 -1.79; Co 1.79 -5.26 0.00; Co 0.00 -5.26 -1.79", "doubts": ["r²SCAN overstates cobalt's moment, which may shift these energies. In this host it often binds close pairs with C or N far more strongly than the other two methods, by enough to change the sign."], "run_times": ["a reference's energy against its size, by r²SCAN in VASP (1 atoms): 170 s on 32 vCPUs (AMD EPYC).", "a reference's energy against its size, by PBEsol in VASP (1 atoms): 71 s on 32 vCPUs (AMD EPYC).", "a reference's energy against its size, by RPBE in VASP (1 atoms): 87 s on 32 vCPUs (AMD EPYC).", "a relaxation by r²SCAN at the quick settings, in VASP, 7 runs (108 atoms): 1,500 to 4,588 s each on 32 vCPUs (AMD EPYC, Intel Xeon).", "the strained host, for its stiffness, by r²SCAN in VASP, 6 runs (1 atoms): 1,172 to 3,256 s each on 32 vCPUs (AMD EPYC).", "tests of the perfect cell for a distortion and a moment, by r²SCAN in VASP (108 atoms): 7,159 s on 32 vCPUs (AMD EPYC).", "a single point by r²SCAN at the final settings, and on a denser mesh with its density held, in VASP, 7 runs (108 atoms): 2,373 to 34,788 s each on 32 vCPUs (AMD EPYC, Intel Xeon).", "a search with the learned potential PET-MAD, 2 runs: 34 to 55 s each on 8 vCPUs (AMD EPYC, Intel Xeon).", "a single point by PBEsol at the final settings, in VASP, 6 runs (108 atoms): 699 to 7,570 s each on 32 vCPUs (AMD EPYC, Intel Xeon).", "a single point by RPBE at the final settings, in VASP, 6 runs (108 atoms): 749 to 10,605 s each on 32 vCPUs (AMD EPYC, Intel Xeon)."]}